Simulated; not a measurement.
{"formula": "Ba2MgO3", "space_group": "C2/c", "property": "electric field gradients and quadrupole couplings", "method": {"name": "r²SCAN", "program": "dft", "known_error": "In our tests on 74 crystals, 83 quadrupole couplings of various elements lay typically 10% from the measured ones, and within 25% four times in five, though small ones can be far off."}, "notes": ["The gradients are for atoms at rest. Vzz is the tensor's principal value of largest size. A coupling is the size of eQVzz/h, for the isotope's tabulated quadrupole moment Q (Stone, IAEA, INDC(NDS)-0833, 2021). A site's number counts its element's sites in the structure's order.", "The remaining notes are on the crystal's structure and ground state.", "The gap in r²SCAN is typically 20 to 30% too narrow, by our tests."], "caution": "Some of these results are doubtful; see the notes after them.", "structure": {"cell": {"a": 5.905, "b": 11.415, "c": 12.616, "beta": 93}, "sites": [["Ba", "8f", 0.2358, 0.2054, 0.3496], ["Ba", "8f", 0.2417, 0.1064, 0.9247], ["Mg", "8f", 0.2342, 0.4992, 0.8342], ["O", "4e", 0, 0.002, 0.25], ["O", "4e", 0, 0.413, 0.25], ["O", "8f", 0.1758, 0.3319, 0.8677], ["O", "8f", 0.2214, 0.0973, 0.5368]], "relaxed_in": "r²SCAN", "starting_structure": "a calculated one from the Materials Project"}, "values": {"sites": {"Ba1": {"Vzz_1e21_V_per_m2": -9.87, "asymmetry": 0.14, "isotope": "137Ba", "quadrupole_coupling_size_MHz": 56.3, "highest_NQR_line_MHz": 28.3}, "Ba2": {"Vzz_1e21_V_per_m2": -12.2, "asymmetry": 0.2, "isotope": "137Ba", "quadrupole_coupling_size_MHz": 69.4, "highest_NQR_line_MHz": 34.9}, "Mg": {"Vzz_1e21_V_per_m2": 0.82, "asymmetry": 0.82, "Vzz_axis": "at 67° to its shortest bond (to O)", "isotope": "25Mg", "quadrupole_coupling_size_MHz": 3.94, "highest_NQR_line_MHz": 1.07}, "O1": {"Vzz_1e21_V_per_m2": -1.03, "asymmetry": 0.56, "isotope": "17O", "quadrupole_coupling_size_MHz": 0.639, "highest_NQR_line_MHz": 0.182}, "O2": {"Vzz_1e21_V_per_m2": 2.46, "asymmetry": 0.17, "isotope": "17O", "quadrupole_coupling_size_MHz": 1.52, "highest_NQR_line_MHz": 0.455}, "O3": {"Vzz_1e21_V_per_m2": 0.82, "asymmetry": 0.68, "isotope": "17O", "quadrupole_coupling_size_MHz": 0.505, "highest_NQR_line_MHz": 0.141}, "O4": {"Vzz_1e21_V_per_m2": 1.48, "asymmetry": 0.88, "isotope": "17O", "quadrupole_coupling_size_MHz": 0.917, "highest_NQR_line_MHz": 0.247}}}, "ground_state": {"method": "r²SCAN", "program": "dft", "energy_above_hull_meV_per_atom": 31, "magnetic_order": "none"}, "notes_on_the_results": {"notes": ["Where the asymmetry is near 1, Vzz's sign and axis say little."]}, "run_times": {"this_property": ["r²SCAN single point with electric field gradients (24 atoms, 120 k-points): 11 s on 16 vCPUs (AMD EPYC)."]}}